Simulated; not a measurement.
{"formula": "Ag3Mo3O9(AsO4)", "space_group": "P-1", "property": "refractive index and optical absorption", "method": {"name": "r²SCAN by independent particles, moved to HSE06's gap, without excitons, local fields, phonons or spin–orbit coupling", "program": "dft", "known_error": "In our tests on 54 crystals with direct gaps over 1.2 eV, it missed the refractive index measured below the gap by 3% on average, while Abbe numbers were about a quarter too high, and absorption near the edge was often only half the measured."}, "notes": ["The onsets share the error of HSE06's gap. In our tests on 25 oxides of early transition metals to which it gave 2 to 4 eV, HSE06 missed the measured gap, mostly an edge of absorption, by 0.4 eV on average, and was usually too wide.", "Coordinates of k are in the reciprocal axes of the conventional cell.", "The remaining notes are on the crystal's structure and ground state.", "r²SCAN puts Cu's and Ag's filled d levels too high, so such a compound's gap is typically 0.8 to 1.5 eV too narrow, and can close."], "values": {"refractive_index_at_long_wavelengths": 2.26, "electronic_permittivity": 5.1, "refractive_index_at_589_nm": 2.39, "refractive_index_at_589_nm_by_polarisation": {"at 32° from c": 2.32, "at 23° from a": 2.35, "nearly perpendicular to the ac plane": 2.49}, "birefringence_at_long_wavelengths": 0.129, "birefringence_at_589_nm": 0.166, "abbe_number": 11, "onset_of_direct_absorption_at_1_per_μm_eV": 2.85, "onset_above_band_gap_eV": 0.04, "onset_of_direct_absorption_at_10_per_μm_eV": 3.23, "direct_absorption_at_589_nm_per_μm": 0, "efficiency_of_an_ideal_solar_cell_0.5_μm_thick_by_direct_absorption_percent": 6.2}, "structure": {"cell": {"a": 8.052, "b": 8.166, "c": 9.668, "alpha": 113.57, "beta": 98.67, "gamma": 105.25}, "sites": [["Ag", "2i", 0.0814, 0.3447, 0.0586], ["Ag", "2i", 0.2598, 0.536, 0.5529], ["Ag", "2i", 0.3859, 0.6469, 0.9222], ["Mo", "2i", 0.1164, 0.9492, 0.7386], ["Mo", "2i", 0.3037, 0.0839, 0.2509], ["Mo", "2i", 0.4824, 0.2133, 0.6412], ["As", "2i", 0.0612, 0.7229, 0.3383], ["O", "2i", 0.0232, 0.2653, 0.5106], ["O", "2i", 0.0715, 0.4635, 0.8342], ["O", "2i", 0.0885, 0.9274, 0.3216], ["O", "2i", 0.1109, 0.1782, 0.2399], ["O", "2i", 0.2064, 0.1487, 0.9226], ["O", "2i", 0.2241, 0.7999, 0.7535], ["O", "2i", 0.2433, 0.8824, 0.0739], ["O", "2i", 0.2601, 0.6878, 0.3786], ["O", "2i", 0.2599, 0.0712, 0.6389], ["O", "2i", 0.4051, 0.3139, 0.5244], ["O", "2i", 0.4431, 0.0041, 0.3731], ["O", "2i", 0.4477, 0.6174, 0.1629], ["O", "2i", 0.4582, 0.2594, 0.2309]], "relaxed_in": "r²SCAN", "starting_structure": "a calculated one from the Materials Project"}, "ground_state": {"method": "r²SCAN", "program": "dft", "energy_above_hull_meV_per_atom": 0, "magnetic_order": "none"}, "notes_on_the_results": {"notes": ["Every transition is moved up by 1.01 eV, which makes the least direct gap 2.84 eV, as in HSE06. The band gap in HSE06 is 2.81 eV, and without phonons nothing is absorbed between the two.", "The transition across r²SCAN's least direct gap, at a point near k = (−0.52, 0.09, 0.3), is forbidden or nearly so: its Kane energy 2|p|²/m is under 0.01 eV. No transition at that point up to 3.0 eV higher has a mean Kane energy of 1 eV.", "The polarisations' onsets lie close together: their spread, from where one reaches 1 per μm to where all do, is 0.05 eV.", "Up to 10 eV, the mean ε₂, smoothed by 0.1 eV, has peaks of 5.0 at 5.1 eV and 4.7 at 6.1 eV.", "Sunlight (AM1.5G) offers 3.0 mA/cm² above the band gap of 2.81 eV, of which a film 500 nm thick on a mirror, with no reflection at its front, absorbs 2.7. With only the radiative loss of a perfect absorber with that gap, a film's efficiency would be 6.2%."]}, "run_times": {"this_property": ["HSE06 single point with band energies (40 atoms, 18 k-points, bands at 9 k-points): 53 s on 32 vCPUs (AMD EPYC).", "r²SCAN single point with independent-particle optics (40 atoms, 36 k-points, 339 bands, k·p interpolation between the k-points): 58 s on 16 vCPUs (AMD EPYC).", "r²SCAN single point with independent-particle optics (40 atoms, 36 k-points, 1 k-point for the optics, 86 empty bands): 38 s on 16 vCPUs (AMD EPYC).", "Together these used 54 vCPU-minutes."]}}